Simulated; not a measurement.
{"formula": "Ba2Zn3Sn4Ge", "space_group": "P-4m2", "property": "relaxed structure and formation energy", "method": {"name": "r²SCAN", "program": "dft", "known_error": "On alloys and other crystals with few anions or none in our tests, it missed measured formation enthalpies by 0.05 eV per atom and volumes by 1.5% on average. Its competing phases and elements may have used any of our builds. Put on one zero, their energies agreed within 0.13 meV per atom in nine of ten, but about one magnetic run in fifty ended in another state."}, "notes": ["A learned potential took the relaxation's first steps, and DFT finished it. No distortion of lower symmetry was looked for, except any that an order of spins or orbitals brings, so the crystal may be unstable against one.", "The values with spin–orbit coupling rest on a further run, with no atom moved. All the others leave it out.", "The hull is built from a list of measured and predicted phases of these elements, in the same method. Most of those were relaxed by a learned potential and then loosely by DFT, which in a few left the potential's cell as it was.", "The states at the Fermi level are averaged over about 0.1 eV.", "A label such as Zn1 counts that element's sites, in the structure's order.", "The formation energy is relative to bcc Ba, hcp Zn, grey Sn and diamond Ge.", "Our list of phases has no other structure of this formula, so none was compared.", "r²SCAN puts grey tin, the reference for Sn, about 0.1 eV per atom too far below white tin, the metal (against the real difference in Mehl et al., arXiv:2010.07168). So a metal's formation energy can be about 0.1 eV too high for each Sn atom, as our fit to measured intermetallics also finds, with a wide scatter. That changes its energy above the hull only where elemental Sn is a competing phase."], "structure": {"cell": {"a": 4.904, "c": 10.905}, "sites": [["Ba", "2g", 0, 0.5, 0.2436], ["Zn", "1a", 0, 0, 0], ["Zn", "2g", 0, 0.5, 0.6286], ["Sn", "1c", 0.5, 0.5, 0.5], ["Sn", "1d", 0, 0, 0.5], ["Sn", "2g", 0, 0.5, 0.8752], ["Ge", "1b", 0.5, 0.5, 0]], "relaxed_in": "r²SCAN", "before_relaxation": {"source": "a calculated one from the Alexandria database", "space_group": "P-4m2", "cell": {"a": 4.945, "c": 11.033}, "sites": [["Ba", "2g", 0, 0.5, 0.2407], ["Zn", "1a", 0, 0, 0], ["Zn", "2g", 0, 0.5, 0.6318], ["Sn", "1c", 0.5, 0.5, 0.5], ["Sn", "1d", 0, 0, 0.5], ["Sn", "2g", 0, 0.5, 0.8772], ["Ge", "1b", 0.5, 0.5, 0]]}}, "values": {"formation_energy_eV_per_atom": -0.421, "energy_above_hull_meV_per_atom": 34, "cohesive_energy_eV_per_atom": 2.96, "band_gap_eV": 0.0, "states_at_fermi_level_per_eV_per_atom": 0.26, "unenhanced_sommerfeld_coefficient_mJ_per_K2_per_mol_of_atoms": 0.62, "density_g_per_cm3": 6.45, "volume_Å3_per_atom": 26.22, "magnetic_order": "none", "formation_energy_with_spin_orbit_eV_per_atom": -0.422, "band_gap_with_spin_orbit_eV": 0.0, "states_at_fermi_level_with_spin_orbit_per_eV_per_atom": 0.26, "dimensions_of_bonding": 3, "is_polar": false, "nearest_neighbours_Å": {"Zn–Sn": 2.69, "Sn–Ge": 2.8, "Ba–Zn": 3.61}, "neighbours": {"Ba": "6 Zn (2 at 3.61 and 4 at 3.74 Å), 2 Ge at 3.61 Å and 8 Sn (4 at 3.70 and 4 at 3.72 Å) [1 more Sn at 4.02 Å]", "Zn1": "4 Sn at 2.80 Å, 4 Ge at 3.47 Å and 4 Ba at 3.61 Å", "Zn2": "5 Sn (1 at 2.69 and 4 at 2.82 Å) and 4 Ba at 3.74 Å", "Sn1 and Sn2": "4 Zn at 2.82 Å, 4 Sn at 3.47 Å and 4 Ba at 3.72 Å [distorted cuboctahedron]", "Sn3": "3 Zn (1 at 2.69 and 2 at 2.80 Å), 2 Ge at 2.80 Å and 4 Ba at 3.70 Å [1 more Ba at 4.02 Å]", "Ge": "4 Sn at 2.80 Å, 4 Zn at 3.47 Å and 4 Ba at 3.61 Å"}, "lowest_mixture_of_other_formulas": [{"formula": "BaZn2Sn2", "space_group": "P4/nmm", "share_of_atoms": 0.75, "formation_energy_eV_per_atom": -0.467, "structure_is_from": "the Materials Project"}, {"formula": "BaSn2", "space_group": "P-3m1", "share_of_atoms": 0.15, "formation_energy_eV_per_atom": -0.696, "structure_is_from": "the Materials Project"}, {"formula": "Ge", "share_of_atoms": 0.1}], "energy_above_that_mixture_meV_per_atom": 34}, "notes_on_the_results": {"notes": ["No lower state came from starting with parallel spins."]}, "run_times": {"relaxation_and_ground_state": ["The learned potential PET-MAD, first guess at the structure, which DFT may not use (10 atoms): 13 s on 4 vCPUs (AMD EPYC).", "r²SCAN single point, 5 runs (10 atoms): from 11 s (128 k-points, light settings) to 25 s (384 k-points) on 4 vCPUs (AMD EPYC), summing to 88 s.", "r²SCAN relaxation (10 atoms, 144 k-points, 5 steps): 10 s on 16 vCPUs (AMD EPYC).", "r²SCAN single point with band energies (10 atoms, 192 k-points, bands at 104 k-points): 15 s on 16 vCPUs (AMD EPYC).", "r²SCAN single point with density of states (10 atoms, 72 k-points, 576-point k-mesh for the density of states): 33 s on 4 vCPUs (AMD EPYC).", "r²SCAN+SOC single point with density of states (10 atoms, 72 k-points, 576-point k-mesh for the density of states): 36 s on 16 vCPUs (AMD EPYC).", "Together these used 25 vCPU-minutes."]}}